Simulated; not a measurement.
{"material": "amorphous Ti₀.₉Zn₀.₁O₁.₉ on GaN", "family": "amorphous insulators on GaN and silicon carbide", "design": {"channel": "GaN", "host": "Ti", "guest": "Zn", "share": 0.1, "nitrogen": 0}, "what": "one periodic stack of amorphous Ti₀.₉Zn₀.₁O₁.₉ and GaN(0001), with two interfaces", "formula": "Ga120Ti35Zn4H18N120O83", "method": "Quenched from the melt with the learned potential PET-MAD, and partly relaxed in r²SCAN with the channel's inner planes held. The barriers use this stack's line-up, HSE06 edges for the channel, and dielectric-dependent PBE0 edges for the vibrating glass. The channel is two mirrored halves, whose backs are capped with hydrogen and face each other across a gap.", "check_against_measurements": {"summary": "Barriers for holes were compared with 18 photoemission values from three groups, mostly of simple oxides on GaN. A change of insulator within one group's values was 0.63 eV off, against 1.03 eV for predicting no change, but among the metal oxides alone it was hardly better than predicting no change. Barriers for electrons failed the same check (1.6 eV off, no better than no change), and oxynitrides, the interface's own dipole and the other properties are unchecked.", "properties": {"barrier for holes": {"bar": "missed, with an error in a change of 0.63 eV, where 0.5 was allowed and predicting no change gives 1.03", "least_change_taken_as_resolved": "0.65 eV"}}, "failed": {"barrier for electrons": "an error in a change of 1.63 eV, against a bar of 0.50 and 1.60 for predicting no change"}}, "known_limit": "Against 12 measured cases on GaN and SiC, ten of this method's conduction edges were within about 0.8 eV, as often high as low. MgO's was about 3 eV too low, and that of an oxide of Al and Ti 1.5 eV too high. So a change in the barrier for electrons between insulators was no better than predicting none.", "caveats": ["By our own rule, a cell is partly crystallised if its cations' strongest Bragg peak is over half a perfect crystal's. Glassy ones have 0.15 to 0.4 of it, and some lie between.", "The hybrid's gaps of these glasses can miss those of real films by about 2 eV either way. Silica's is 9.9 eV against a measured 8.9 (Afanas'ev and Stesmans, 2000), and MgO's barriers on GaN are 2.3 eV for holes and 0.1 for electrons, against a measured 1.2 and 2.8 (Supardan and colleagues, 2019)."], "against_photoemission": "This very pair wasn't compared. In the check's TiO₂ on GaN, the insulator's conduction edge over the channel's valence edge is 0.53 eV above one group's measured value, and the barrier for holes is 0.34 eV above one group's measured value. This design may miss by another amount.", "quench_ps": 13.8, "partly_crystallised": false, "strongest_bragg_peak_of_the_cations": 0.251, "barriers_ev": {"electrons": 0.711, "holes": 0.749}, "r2scan_gap_at_one_k_point_ev": 1.936, "largest_force_left_ev_angstrom": 0.089, "structure_from_learned_potential": {"lattice_angstrom": [[9.567, 5.524, 0.0], [-9.567, 5.524, 0.0], [0.0, 0.0, 46.464]], "sites_fractional": [["Ga", 0.0023, 0.5039, 0.6025], ["Ga", 0.1668, 0.8358, 0.6022], ["Ga", 0.0019, 0.0046, 0.6058], ["Ga", 0.1641, 0.3341, 0.6012], ["Ga", 0.3332, 0.6721, 0.6022], ["Ga", 0.3302, 0.1663, 0.603], ["Ga", 0.4994, 0.5003, 0.6025], ["Ga", 0.6627, 0.8329, 0.6035], ["Ga", 0.4993, 0.0028, 0.6026], ["Ga", 0.6632, 0.3336, 0.6047], ["Ga", 0.8287, 0.6702, 0.6049], ["Ga", 0.8314, 0.1719, 0.6058], ["N", 0.166, 0.6697, 0.5884], ["N", 0.3331, 0.002, 0.5892], ["N", 0.1647, 0.1671, 0.5892], ["N", 0.3325, 0.5029, 0.5903], ["N", 0.5005, 0.8377, 0.5889], ["N", 0.4978, 0.3323, 0.5895], ["N", 0.6647, 0.6684, 0.5892], ["N", 0.833, 0.0035, 0.5925], ["N", 0.6668, 0.1697, 0.59], ["N", 0.8316, 0.5028, 0.5919], ["N", 0.9973, 0.8358, 0.5908], ["N", 0.9962, 0.3338, 0.5895], ["Ga", 0.1666, 0.6672, 0.5472], ["Ga", 0.3336, 0.0003, 0.5475], ["Ga", 0.1662, 0.1658, 0.5476], ["Ga", 0.3336, 0.5006, 0.5478], ["Ga", 0.5004, 0.8342, 0.5475], ["Ga", 0.4999, 0.3327, 0.5478], ["Ga", 0.6669, 0.6671, 0.5477], ["Ga", 0.8338, 0.001, 0.5491], ["Ga", 0.6672, 0.1673, 0.5482], ["Ga", 0.8327, 0.5004, 0.5487], ["Ga", 0.9993, 0.8338, 0.5485], ["Ga", 0.9986, 0.3328, 0.5477], ["N", 0.0, 0.5, 0.5342], ["N", 0.1667, 0.8333, 0.5342], ["N", 0.0, 0.0, 0.5342], ["N", 0.1667, 0.3333, 0.5342], ["N", 0.3333, 0.6667, 0.5342], ["N", 0.3333, 0.1667, 0.5342], ["N", 0.5, 0.5, 0.5342], ["N", 0.6667, 0.8333, 0.5342], ["N", 0.5, 0.0, 0.5342], ["N", 0.6667, 0.3333, 0.5342], ["N", 0.8333, 0.6667, 0.5342], ["N", 0.8333, 0.1667, 0.5342], ["Ga", 0.0, 0.5, 0.4921], ["Ga", 0.1667, 0.8333, 0.4921], ["Ga", 0.0, 0.0, 0.4921], ["Ga", 0.1667, 0.3333, 0.4921], ["Ga", 0.3333, 0.6667, 0.4921], ["Ga", 0.3333, 0.1667, 0.4921], ["Ga", 0.5, 0.5, 0.4921], ["Ga", 0.6667, 0.8333, 0.4921], ["Ga", 0.5, 0.0, 0.4921], ["Ga", 0.6667, 0.3333, 0.4921], ["Ga", 0.8333, 0.6667, 0.4921], ["Ga", 0.8333, 0.1667, 0.4921], ["N", 0.1667, 0.6667, 0.4783], ["N", 0.3333, 1.0, 0.4783], ["N", 0.1667, 0.1667, 0.4783], ["N", 0.3333, 0.5, 0.4783], ["N", 0.5, 0.8333, 0.4783], ["N", 0.5, 0.3333, 0.4783], ["N", 0.6667, 0.6667, 0.4783], ["N", 0.8333, 1.0, 0.4783], ["N", 0.6667, 0.1667, 0.4783], ["N", 0.8333, 0.5, 0.4783], ["N", 0.0, 0.8333, 0.4783], ["N", 1.0, 0.3333, 0.4783], ["Ga", 0.1667, 0.6667, 0.4362], ["Ga", 0.3333, 1.0, 0.4362], ["Ga", 0.1667, 0.1667, 0.4362], ["Ga", 0.3333, 0.5, 0.4362], ["Ga", 0.5, 0.8333, 0.4362], ["Ga", 0.5, 0.3333, 0.4362], ["Ga", 0.6667, 0.6667, 0.4362], ["Ga", 0.8333, 1.0, 0.4362], ["Ga", 0.6667, 0.1667, 0.4362], ["Ga", 0.8333, 0.5, 0.4362], ["Ga", 0.0, 0.8333, 0.4362], ["Ga", 1.0, 0.3333, 0.4362], ["N", 0.0, 0.5, 0.4224], ["N", 0.1667, 0.8333, 0.4224], ["N", 0.0, 0.0, 0.4224], ["N", 0.1667, 0.3333, 0.4224], ["N", 0.3333, 0.6667, 0.4224], ["N", 0.3333, 0.1667, 0.4224], ["N", 0.5, 0.5, 0.4224], ["N", 0.6667, 0.8333, 0.4224], ["N", 0.5, 0.0, 0.4224], ["N", 0.6667, 0.3333, 0.4224], ["N", 0.8333, 0.6667, 0.4224], ["N", 0.8333, 0.1667, 0.4224], ["Ga", 0.0, 0.5, 0.3803], ["Ga", 0.1667, 0.8333, 0.3803], ["Ga", 0.0, 0.0, 0.3803], ["Ga", 0.1667, 0.3333, 0.3803], ["Ga", 0.3333, 0.6667, 0.3803], ["Ga", 0.3333, 0.1667, 0.3803], ["Ga", 0.5, 0.5, 0.3803], ["Ga", 0.6667, 0.8333, 0.3803], ["Ga", 0.5, 0.0, 0.3803], ["Ga", 0.6667, 0.3333, 0.3803], ["Ga", 0.8333, 0.6667, 0.3803], ["Ga", 0.8333, 0.1667, 0.3803], ["N", 0.1667, 0.6667, 0.3665], ["N", 0.3333, 1.0, 0.3665], ["N", 0.1667, 0.1667, 0.3665], ["N", 0.3333, 0.5, 0.3665], ["N", 0.5, 0.8333, 0.3665], ["N", 0.5, 0.3333, 0.3665], ["N", 0.6667, 0.6667, 0.3665], ["N", 0.8333, 1.0, 0.3665], ["N", 0.6667, 0.1667, 0.3665], ["N", 0.8333, 0.5, 0.3665], ["N", 0.0, 0.8333, 0.3665], ["N", 1.0, 0.3333, 0.3665], ["H", 0.3333, 1.0, 0.3445], ["H", 0.1667, 0.1667, 0.3445], ["H", 0.3333, 0.5, 0.3445], ["H", 0.5, 0.8333, 0.3445], ["H", 0.6667, 0.6667, 0.3445], ["H", 0.6667, 0.1667, 0.3445], ["H", 0.8333, 0.5, 0.3445], ["H", 0.0, 0.8333, 0.3445], ["H", 1.0, 0.3333, 0.3445], ["Ga", 0.9976, 0.4993, 0.9994], ["Ga", 0.1703, 0.8321, 0.9978], ["Ga", 0.0046, 0.0074, 0.9987], ["Ga", 0.1728, 0.337, 0.0002], ["Ga", 0.3362, 0.6674, 0.0003], ["Ga", 0.3335, 0.1682, 0.9983], ["Ga", 0.5069, 0.5053, 0.9994], ["Ga", 0.6721, 0.8367, 0.001], ["Ga", 0.5005, 0.9999, 0.0002], ["Ga", 0.667, 0.329, 0.9984], ["Ga", 0.8365, 0.6692, 0.0027], ["Ga", 0.8313, 0.1659, 0.0013], ["N", 0.1673, 0.6654, 0.0133], ["N", 0.3322, 0.9997, 0.0126], ["N", 0.1697, 0.1703, 0.0142], ["N", 0.339, 0.5032, 0.0141], ["N", 0.5027, 0.8336, 0.0135], ["N", 0.5019, 0.335, 0.0121], ["N", 0.6696, 0.6692, 0.0148], ["N", 0.8377, 0.0024, 0.0146], ["N", 0.6655, 0.1651, 0.0151], ["N", 0.831, 0.4976, 0.014], ["N", 0.0073, 0.8397, 0.0127], ["N", 0.0024, 0.3347, 0.0125], ["Ga", 0.1667, 0.6668, 0.0554], ["Ga", 0.3328, 1.0, 0.0551], ["Ga", 0.1672, 0.167, 0.0556], ["Ga", 0.3344, 0.5005, 0.0558], ["Ga", 0.5005, 0.8336, 0.0557], ["Ga", 0.5003, 0.3334, 0.0548], ["Ga", 0.6665, 0.6667, 0.0564], ["Ga", 0.8345, 0.0004, 0.056], ["Ga", 0.6663, 0.1666, 0.0562], ["Ga", 0.8325, 0.4986, 0.0558], ["Ga", 0.0022, 0.8355, 0.0553], ["Ga", 0.0006, 0.3337, 0.0554], ["N", 0.0, 0.5, 0.0697], ["N", 0.1667, 0.8333, 0.0697], ["N", 0.0, 0.0, 0.0697], ["N", 0.1667, 0.3333, 0.0697], ["N", 0.3333, 0.6667, 0.0697], ["N", 0.3333, 0.1667, 0.0697], ["N", 0.5, 0.5, 0.0697], ["N", 0.6667, 0.8333, 0.0697], ["N", 0.5, 0.0, 0.0697], ["N", 0.6667, 0.3333, 0.0697], ["N", 0.8333, 0.6667, 0.0697], ["N", 0.8333, 0.1667, 0.0697], ["Ga", 0.0, 0.5, 0.1118], ["Ga", 0.1667, 0.8333, 0.1118], ["Ga", 0.0, 0.0, 0.1118], ["Ga", 0.1667, 0.3333, 0.1118], ["Ga", 0.3333, 0.6667, 0.1118], ["Ga", 0.3333, 0.1667, 0.1118], ["Ga", 0.5, 0.5, 0.1118], ["Ga", 0.6667, 0.8333, 0.1118], ["Ga", 0.5, 0.0, 0.1118], ["Ga", 0.6667, 0.3333, 0.1118], ["Ga", 0.8333, 0.6667, 0.1118], ["Ga", 0.8333, 0.1667, 0.1118], ["N", 0.1667, 0.6667, 0.1256], ["N", 0.3333, 1.0, 0.1256], ["N", 0.1667, 0.1667, 0.1256], ["N", 0.3333, 0.5, 0.1256], ["N", 0.5, 0.8333, 0.1256], ["N", 0.5, 0.3333, 0.1256], ["N", 0.6667, 0.6667, 0.1256], ["N", 0.8333, 1.0, 0.1256], ["N", 0.6667, 0.1667, 0.1256], ["N", 0.8333, 0.5, 0.1256], ["N", 0.0, 0.8333, 0.1256], ["N", 1.0, 0.3333, 0.1256], ["Ga", 0.1667, 0.6667, 0.1677], ["Ga", 0.3333, 1.0, 0.1677], ["Ga", 0.1667, 0.1667, 0.1677], ["Ga", 0.3333, 0.5, 0.1677], ["Ga", 0.5, 0.8333, 0.1677], ["Ga", 0.5, 0.3333, 0.1677], ["Ga", 0.6667, 0.6667, 0.1677], ["Ga", 0.8333, 1.0, 0.1677], ["Ga", 0.6667, 0.1667, 0.1677], ["Ga", 0.8333, 0.5, 0.1677], ["Ga", 0.0, 0.8333, 0.1677], ["Ga", 1.0, 0.3333, 0.1677], ["N", 0.0, 0.5, 0.1815], ["N", 0.1667, 0.8333, 0.1815], ["N", 0.0, 0.0, 0.1815], ["N", 0.1667, 0.3333, 0.1815], ["N", 0.3333, 0.6667, 0.1815], ["N", 0.3333, 0.1667, 0.1815], ["N", 0.5, 0.5, 0.1815], ["N", 0.6667, 0.8333, 0.1815], ["N", 0.5, 0.0, 0.1815], ["N", 0.6667, 0.3333, 0.1815], ["N", 0.8333, 0.6667, 0.1815], ["N", 0.8333, 0.1667, 0.1815], ["Ga", 0.0, 0.5, 0.2236], ["Ga", 0.1667, 0.8333, 0.2236], ["Ga", 0.0, 0.0, 0.2236], ["Ga", 0.1667, 0.3333, 0.2236], ["Ga", 0.3333, 0.6667, 0.2236], ["Ga", 0.3333, 0.1667, 0.2236], ["Ga", 0.5, 0.5, 0.2236], ["Ga", 0.6667, 0.8333, 0.2236], ["Ga", 0.5, 0.0, 0.2236], ["Ga", 0.6667, 0.3333, 0.2236], ["Ga", 0.8333, 0.6667, 0.2236], ["Ga", 0.8333, 0.1667, 0.2236], ["N", 0.1667, 0.6667, 0.2374], ["N", 0.3333, 1.0, 0.2374], ["N", 0.1667, 0.1667, 0.2374], ["N", 0.3333, 0.5, 0.2374], ["N", 0.5, 0.8333, 0.2374], ["N", 0.5, 0.3333, 0.2374], ["N", 0.6667, 0.6667, 0.2374], ["N", 0.8333, 1.0, 0.2374], ["N", 0.6667, 0.1667, 0.2374], ["N", 0.8333, 0.5, 0.2374], ["N", 0.0, 0.8333, 0.2374], ["N", 1.0, 0.3333, 0.2374], ["H", 0.3333, 1.0, 0.2593], ["H", 0.1667, 0.1667, 0.2593], ["H", 0.3333, 0.5, 0.2593], ["H", 0.5, 0.8333, 0.2593], ["H", 0.6667, 0.6667, 0.2593], ["H", 0.6667, 0.1667, 0.2593], ["H", 0.8333, 0.5, 0.2593], ["H", 0.0, 0.8333, 0.2593], ["H", 1.0, 0.3333, 0.2593], ["O", 0.2796, 0.7166, 0.846], ["O", 0.0508, 0.519, 0.641], ["Ti", 0.8569, 0.2105, 0.7863], ["O", 0.5243, 0.049, 0.8512], ["O", 0.4842, 0.8096, 0.7946], ["Zn", 0.0008, 0.8354, 0.661], ["Ti", 0.025, 0.3723, 0.6695], ["O", 0.9215, 0.5727, 0.8522], ["O", 0.2281, 0.1216, 0.8275], ["O", 0.4028, 0.3355, 0.7886], ["Ti", 0.1798, 0.1733, 0.9367], ["O", 0.1866, 0.989, 0.6921], ["O", 0.3153, 0.3646, 0.9123], ["O", 0.7734, 0.7586, 0.762], ["Ti", 0.3672, 0.4649, 0.7768], ["Ti", 0.1155, 0.8229, 0.7179], ["Ti", 0.6199, 0.0347, 0.7282], ["Ti", 0.1591, 0.1919, 0.6657], ["O", 0.4904, 0.9884, 0.9607], ["O", 0.3141, 0.1567, 0.6429], ["O", 0.6218, 0.8009, 0.6425], ["O", 0.0127, 0.0542, 0.9597], ["O", 0.0506, 0.7006, 0.6883], ["O", 0.3027, 0.1618, 0.9595], ["O", 0.8179, 0.5052, 0.7384], ["O", 0.3744, 0.5292, 0.8538], ["Ti", 0.5017, 0.3514, 0.6685], ["O", 0.8275, 0.8723, 0.9144], ["Ti", 0.8343, 0.029, 0.9367], ["O", 0.8496, 0.5962, 0.7944], ["O", 0.9641, 0.0577, 0.7286], ["O", 0.4282, 0.2231, 0.8604], ["Zn", 0.096, 0.5968, 0.8688], ["O", 0.9062, 0.3736, 0.8035], ["Ti", 0.3285, 0.0083, 0.6682], ["O", 0.0279, 0.0189, 0.646], ["O", 0.1404, 0.2353, 0.867], ["O", 0.7962, 0.1391, 0.9622], ["O", 0.3281, 0.8415, 0.6846], ["O", 0.2443, 0.9385, 0.8651], ["O", 0.4745, 0.6133, 0.7487], ["Ti", 0.6937, 0.0398, 0.8474], ["O", 0.0731, 0.4129, 0.8742], ["Ti", 0.5926, 0.7457, 0.7725], ["Ti", 0.1816, 0.6743, 0.6661], ["Ti", 0.3595, 0.506, 0.9402], ["O", 0.9856, 0.1815, 0.9148], ["O", 0.0109, 0.2016, 0.7765], ["O", 0.6138, 0.9798, 0.6879], ["O", 0.6748, 0.9089, 0.7437], ["Ti", 0.7191, 0.7139, 0.9382], ["O", 0.5665, 0.1685, 0.9061], ["O", 0.0985, 0.6581, 0.9093], ["Zn", 0.4463, 0.9488, 0.783], ["Ti", 0.8939, 0.6667, 0.7586], ["O", 0.8179, 0.6998, 0.6443], ["O", 0.7419, 0.067, 0.8095], ["O", 0.5232, 0.4926, 0.6413], ["Ti", 0.8001, 0.5997, 0.8764], ["O", 0.2652, 0.5189, 0.7999], ["O", 0.7448, 0.1911, 0.7546], ["O", 0.765, 0.8087, 0.6925], ["O", 0.2863, 0.5752, 0.9102], ["Ti", 0.8358, 0.3587, 0.7263], ["Zn", 0.3405, 0.4946, 0.7061], ["Ti", 0.6068, 0.2393, 0.8719], ["Ti", 0.3717, 0.8875, 0.8665], ["O", 0.4835, 0.6655, 0.6863], ["O", 0.8209, 0.2035, 0.6456], ["O", 0.9505, 0.8087, 0.7246], ["O", 0.7136, 0.8473, 0.9618], ["O", 0.1395, 0.3085, 0.6407], ["O", 0.9698, 0.5082, 0.9602], ["O", 0.6977, 0.0203, 0.9152], ["Ti", 0.2507, 0.4291, 0.881], ["O", 0.6375, 0.309, 0.6445], ["O", 0.9969, 0.3672, 0.7375], ["O", 0.2162, 0.3622, 0.9608], ["O", 0.8462, 0.6824, 0.9631], ["O", 0.3825, 0.8557, 0.9051], ["O", 0.3322, 0.3267, 0.6835], ["Ti", 0.0666, 0.2494, 0.7392], ["O", 0.2554, 0.3744, 0.7409], ["O", 0.5291, 0.5498, 0.9595], ["O", 0.639, 0.3347, 0.8238], ["O", 0.7462, 0.7186, 0.8609], ["Ti", 0.982, 0.652, 0.9415], ["O", 0.8469, 0.6462, 0.9131], ["Ti", 0.819, 0.4589, 0.8197], ["O", 0.9033, 0.4001, 0.6885], ["Ti", 0.3888, 0.6489, 0.8241], ["O", 0.454, 0.9668, 0.7412], ["O", 0.7823, 0.2217, 0.8639], ["O", 0.5705, 0.8449, 0.8583], ["Ti", 0.692, 0.8169, 0.8829], ["O", 0.338, 0.7098, 0.6409], ["O", 0.6699, 0.4252, 0.8795], ["Ti", 0.6582, 0.6639, 0.6689], ["Ti", 0.8249, 0.8837, 0.7287], ["O", 0.5858, 0.6728, 0.9092], ["O", 0.5242, 0.6116, 0.8014], ["O", 0.1865, 0.5285, 0.6858], ["Ti", 0.4949, 0.8146, 0.6679], ["O", 0.621, 0.5008, 0.6893], ["O", 0.1586, 0.7873, 0.9574], ["O", 0.6568, 0.2833, 0.9603], ["O", 0.0602, 0.2432, 0.691], ["Ti", 0.2691, 0.7255, 0.9293], ["Ti", 0.4152, 0.2169, 0.8159], ["Ti", 0.6541, 0.1656, 0.666], ["O", 0.0878, 0.7369, 0.7529], ["Ti", 0.2407, 0.1096, 0.8661], ["O", 0.5026, 0.0127, 0.643], ["Ti", 0.9648, 0.2092, 0.8779], ["Ti", 0.6278, 0.1282, 0.9412], ["O", 0.8382, 0.0212, 0.8646], ["O", 0.6875, 0.21, 0.7056], ["O", 0.176, 0.0799, 0.9054], ["O", 0.338, 0.6583, 0.9601], ["O", 0.1718, 0.8406, 0.6419], ["O", 0.4188, 0.0866, 0.7964], ["O", 0.4729, 0.1646, 0.683]]}, "structure_after_r2scan": {"lattice_angstrom": [[9.567, 5.524, 0.0], [-9.567, 5.524, 0.0], [0.0, 0.0, 46.464]], "sites_fractional": [["Ga", 0.0009, 0.5005, 0.6037], ["Ga", 0.165, 0.8342, 0.6022], ["Ga", 0.9999, 0.0028, 0.6054], ["Ga", 0.1622, 0.3315, 0.6034], ["Ga", 0.3315, 0.6709, 0.6039], ["Ga", 0.3292, 0.1661, 0.6027], ["Ga", 0.4997, 0.4981, 0.6028], ["Ga", 0.6628, 0.8294, 0.603], ["Ga", 0.4953, 0.0003, 0.6031], ["Ga", 0.6615, 0.3293, 0.6048], ["Ga", 0.8295, 0.6673, 0.6044], ["Ga", 0.8258, 0.1646, 0.6052], ["N", 0.1651, 0.6671, 0.5892], ["N", 0.3304, 0.0007, 0.5892], ["N", 0.1635, 0.167, 0.5894], ["N", 0.3313, 0.5015, 0.5914], ["N", 0.4989, 0.8349, 0.5898], ["N", 0.4976, 0.331, 0.5894], ["N", 0.6643, 0.6652, 0.5891], ["N", 0.8308, 0.9994, 0.5916], ["N", 0.6628, 0.1657, 0.5896], ["N", 0.8309, 0.4988, 0.5919], ["N", 0.9969, 0.8344, 0.5906], ["N", 0.9943, 0.3306, 0.5905], ["Ga", 0.1667, 0.6667, 0.5476], ["Ga", 0.3334, 0.0004, 0.5476], ["Ga", 0.1661, 0.1664, 0.5478], ["Ga", 0.3332, 0.5004, 0.5484], ["Ga", 0.5, 0.8338, 0.5479], ["Ga", 0.5, 0.3328, 0.5478], ["Ga", 0.6667, 0.6666, 0.5476], ["Ga", 0.8334, 0.0004, 0.5488], ["Ga", 0.6664, 0.1667, 0.548], ["Ga", 0.8327, 0.4997, 0.5488], ["Ga", 0.9993, 0.8338, 0.5484], ["Ga", 0.9988, 0.3326, 0.5483], ["N", 0.0, 0.5, 0.5342], ["N", 0.1667, 0.8333, 0.5342], ["N", 0.0, 0.0, 0.5342], ["N", 0.1667, 0.3333, 0.5342], ["N", 0.3333, 0.6667, 0.5342], ["N", 0.3333, 0.1667, 0.5342], ["N", 0.5, 0.5, 0.5342], ["N", 0.6667, 0.8333, 0.5342], ["N", 0.5, 0.0, 0.5342], ["N", 0.6667, 0.3333, 0.5342], ["N", 0.8333, 0.6667, 0.5342], ["N", 0.8333, 0.1667, 0.5342], ["Ga", 0.0, 0.5, 0.4921], ["Ga", 0.1667, 0.8333, 0.4921], ["Ga", 0.0, 0.0, 0.4921], ["Ga", 0.1667, 0.3333, 0.4921], ["Ga", 0.3333, 0.6667, 0.4921], ["Ga", 0.3333, 0.1667, 0.4921], ["Ga", 0.5, 0.5, 0.4921], ["Ga", 0.6667, 0.8333, 0.4921], ["Ga", 0.5, 0.0, 0.4921], ["Ga", 0.6667, 0.3333, 0.4921], ["Ga", 0.8333, 0.6667, 0.4921], ["Ga", 0.8333, 0.1667, 0.4921], ["N", 0.1667, 0.6667, 0.4783], ["N", 0.3333, 1.0, 0.4783], ["N", 0.1667, 0.1667, 0.4783], ["N", 0.3333, 0.5, 0.4783], ["N", 0.5, 0.8333, 0.4783], ["N", 0.5, 0.3333, 0.4783], ["N", 0.6667, 0.6667, 0.4783], ["N", 0.8333, 1.0, 0.4783], ["N", 0.6667, 0.1667, 0.4783], ["N", 0.8333, 0.5, 0.4783], ["N", 0.0, 0.8333, 0.4783], ["N", 1.0, 0.3333, 0.4783], ["Ga", 0.1667, 0.6667, 0.4362], ["Ga", 0.3333, 1.0, 0.4362], ["Ga", 0.1667, 0.1667, 0.4362], ["Ga", 0.3333, 0.5, 0.4362], ["Ga", 0.5, 0.8333, 0.4362], ["Ga", 0.5, 0.3333, 0.4362], ["Ga", 0.6667, 0.6667, 0.4362], ["Ga", 0.8333, 1.0, 0.4362], ["Ga", 0.6667, 0.1667, 0.4362], ["Ga", 0.8333, 0.5, 0.4362], ["Ga", 0.0, 0.8333, 0.4362], ["Ga", 1.0, 0.3333, 0.4362], ["N", 0.0, 0.5, 0.4224], ["N", 0.1667, 0.8333, 0.4224], ["N", 0.0, 0.0, 0.4224], ["N", 0.1667, 0.3333, 0.4224], ["N", 0.3333, 0.6667, 0.4224], ["N", 0.3333, 0.1667, 0.4224], ["N", 0.5, 0.5, 0.4224], ["N", 0.6667, 0.8333, 0.4224], ["N", 0.5, 0.0, 0.4224], ["N", 0.6667, 0.3333, 0.4224], ["N", 0.8333, 0.6667, 0.4224], ["N", 0.8333, 0.1667, 0.4224], ["Ga", 0.0, 0.5, 0.3803], ["Ga", 0.1667, 0.8333, 0.3803], ["Ga", 0.0, 0.0, 0.3803], ["Ga", 0.1667, 0.3333, 0.3803], ["Ga", 0.3333, 0.6667, 0.3803], ["Ga", 0.3333, 0.1667, 0.3803], ["Ga", 0.5, 0.5, 0.3803], ["Ga", 0.6667, 0.8333, 0.3803], ["Ga", 0.5, 0.0, 0.3803], ["Ga", 0.6667, 0.3333, 0.3803], ["Ga", 0.8333, 0.6667, 0.3803], ["Ga", 0.8333, 0.1667, 0.3803], ["N", 0.1667, 0.6667, 0.3665], ["N", 0.3333, 1.0, 0.3665], ["N", 0.1667, 0.1667, 0.3665], ["N", 0.3333, 0.5, 0.3665], ["N", 0.5, 0.8333, 0.3665], ["N", 0.5, 0.3333, 0.3665], ["N", 0.6667, 0.6667, 0.3665], ["N", 0.8333, 1.0, 0.3665], ["N", 0.6667, 0.1667, 0.3665], ["N", 0.8333, 0.5, 0.3665], ["N", 0.0, 0.8333, 0.3665], ["N", 1.0, 0.3333, 0.3665], ["H", 0.3333, 1.0, 0.3445], ["H", 0.1667, 0.1667, 0.3445], ["H", 0.3333, 0.5, 0.3445], ["H", 0.5, 0.8333, 0.3445], ["H", 0.6667, 0.6667, 0.3445], ["H", 0.6667, 0.1667, 0.3445], ["H", 0.8333, 0.5, 0.3445], ["H", 0.0, 0.8333, 0.3445], ["H", 1.0, 0.3333, 0.3445], ["Ga", 0.9985, 0.4989, 0.9997], ["Ga", 0.1701, 0.8305, 0.9977], ["Ga", 0.0052, 0.0065, 0.999], ["Ga", 0.1724, 0.3351, 0.0008], ["Ga", 0.3359, 0.666, 0.0006], ["Ga", 0.3338, 0.1668, 0.9989], ["Ga", 0.5068, 0.5044, 0.9997], ["Ga", 0.6734, 0.8358, 0.0004], ["Ga", 0.5017, 0.9997, 0.0005], ["Ga", 0.6683, 0.329, 0.9988], ["Ga", 0.8369, 0.668, 0.0022], ["Ga", 0.8324, 0.1654, 0.0017], ["N", 0.1679, 0.665, 0.0135], ["N", 0.3327, 0.9982, 0.0127], ["N", 0.1701, 0.169, 0.0145], ["N", 0.339, 0.502, 0.0143], ["N", 0.5038, 0.8325, 0.0133], ["N", 0.5025, 0.3343, 0.0123], ["N", 0.6707, 0.6688, 0.0145], ["N", 0.838, 0.0013, 0.0145], ["N", 0.6666, 0.1647, 0.0153], ["N", 0.8323, 0.4977, 0.0141], ["N", 0.0073, 0.8384, 0.0126], ["N", 0.0029, 0.3343, 0.0128], ["Ga", 0.1667, 0.6668, 0.0555], ["Ga", 0.3327, 0.9996, 0.0551], ["Ga", 0.167, 0.1667, 0.0558], ["Ga", 0.3344, 0.5003, 0.0559], ["Ga", 0.5008, 0.8334, 0.0556], ["Ga", 0.5004, 0.3334, 0.0549], ["Ga", 0.6668, 0.6668, 0.0561], ["Ga", 0.8343, 0.0001, 0.056], ["Ga", 0.6664, 0.1666, 0.0563], ["Ga", 0.8326, 0.4989, 0.0558], ["Ga", 0.0021, 0.8352, 0.0552], ["Ga", 0.0006, 0.3337, 0.0555], ["N", 0.0, 0.5, 0.0697], ["N", 0.1667, 0.8333, 0.0697], ["N", 0.0, 0.0, 0.0697], ["N", 0.1667, 0.3333, 0.0697], ["N", 0.3333, 0.6667, 0.0697], ["N", 0.3333, 0.1667, 0.0697], ["N", 0.5, 0.5, 0.0697], ["N", 0.6667, 0.8333, 0.0697], ["N", 0.5, 0.0, 0.0697], ["N", 0.6667, 0.3333, 0.0697], ["N", 0.8333, 0.6667, 0.0697], ["N", 0.8333, 0.1667, 0.0697], ["Ga", 0.0, 0.5, 0.1118], ["Ga", 0.1667, 0.8333, 0.1118], ["Ga", 0.0, 0.0, 0.1118], ["Ga", 0.1667, 0.3333, 0.1118], ["Ga", 0.3333, 0.6667, 0.1118], ["Ga", 0.3333, 0.1667, 0.1118], ["Ga", 0.5, 0.5, 0.1118], ["Ga", 0.6667, 0.8333, 0.1118], ["Ga", 0.5, 0.0, 0.1118], ["Ga", 0.6667, 0.3333, 0.1118], ["Ga", 0.8333, 0.6667, 0.1118], ["Ga", 0.8333, 0.1667, 0.1118], ["N", 0.1667, 0.6667, 0.1256], ["N", 0.3333, 1.0, 0.1256], ["N", 0.1667, 0.1667, 0.1256], ["N", 0.3333, 0.5, 0.1256], ["N", 0.5, 0.8333, 0.1256], ["N", 0.5, 0.3333, 0.1256], ["N", 0.6667, 0.6667, 0.1256], ["N", 0.8333, 1.0, 0.1256], ["N", 0.6667, 0.1667, 0.1256], ["N", 0.8333, 0.5, 0.1256], ["N", 0.0, 0.8333, 0.1256], ["N", 1.0, 0.3333, 0.1256], ["Ga", 0.1667, 0.6667, 0.1677], ["Ga", 0.3333, 1.0, 0.1677], ["Ga", 0.1667, 0.1667, 0.1677], ["Ga", 0.3333, 0.5, 0.1677], ["Ga", 0.5, 0.8333, 0.1677], ["Ga", 0.5, 0.3333, 0.1677], ["Ga", 0.6667, 0.6667, 0.1677], ["Ga", 0.8333, 1.0, 0.1677], ["Ga", 0.6667, 0.1667, 0.1677], ["Ga", 0.8333, 0.5, 0.1677], ["Ga", 0.0, 0.8333, 0.1677], ["Ga", 1.0, 0.3333, 0.1677], ["N", 0.0, 0.5, 0.1815], ["N", 0.1667, 0.8333, 0.1815], ["N", 0.0, 0.0, 0.1815], ["N", 0.1667, 0.3333, 0.1815], ["N", 0.3333, 0.6667, 0.1815], ["N", 0.3333, 0.1667, 0.1815], ["N", 0.5, 0.5, 0.1815], ["N", 0.6667, 0.8333, 0.1815], ["N", 0.5, 0.0, 0.1815], ["N", 0.6667, 0.3333, 0.1815], ["N", 0.8333, 0.6667, 0.1815], ["N", 0.8333, 0.1667, 0.1815], ["Ga", 0.0, 0.5, 0.2236], ["Ga", 0.1667, 0.8333, 0.2236], ["Ga", 0.0, 0.0, 0.2236], ["Ga", 0.1667, 0.3333, 0.2236], ["Ga", 0.3333, 0.6667, 0.2236], ["Ga", 0.3333, 0.1667, 0.2236], ["Ga", 0.5, 0.5, 0.2236], ["Ga", 0.6667, 0.8333, 0.2236], ["Ga", 0.5, 0.0, 0.2236], ["Ga", 0.6667, 0.3333, 0.2236], ["Ga", 0.8333, 0.6667, 0.2236], ["Ga", 0.8333, 0.1667, 0.2236], ["N", 0.1667, 0.6667, 0.2374], ["N", 0.3333, 1.0, 0.2374], ["N", 0.1667, 0.1667, 0.2374], ["N", 0.3333, 0.5, 0.2374], ["N", 0.5, 0.8333, 0.2374], ["N", 0.5, 0.3333, 0.2374], ["N", 0.6667, 0.6667, 0.2374], ["N", 0.8333, 1.0, 0.2374], ["N", 0.6667, 0.1667, 0.2374], ["N", 0.8333, 0.5, 0.2374], ["N", 0.0, 0.8333, 0.2374], ["N", 1.0, 0.3333, 0.2374], ["H", 0.3333, 1.0, 0.2593], ["H", 0.1667, 0.1667, 0.2593], ["H", 0.3333, 0.5, 0.2593], ["H", 0.5, 0.8333, 0.2593], ["H", 0.6667, 0.6667, 0.2593], ["H", 0.6667, 0.1667, 0.2593], ["H", 0.8333, 0.5, 0.2593], ["H", 0.0, 0.8333, 0.2593], ["H", 1.0, 0.3333, 0.2593], ["O", 0.288, 0.7037, 0.8464], ["O", 0.048, 0.519, 0.6426], ["Ti", 0.8566, 0.1963, 0.7841], ["O", 0.5313, 0.0445, 0.8527], ["O", 0.4865, 0.7845, 0.7944], ["Zn", 0.97, 0.8426, 0.6668], ["Ti", 0.0576, 0.3883, 0.6726], ["O", 0.9238, 0.5567, 0.852], ["O", 0.2275, 0.0965, 0.8286], ["O", 0.3947, 0.3084, 0.7901], ["Ti", 0.1819, 0.1668, 0.9369], ["O", 0.166, 0.0075, 0.6873], ["O", 0.3155, 0.3542, 0.9133], ["O", 0.7545, 0.7135, 0.7589], ["Ti", 0.3563, 0.4353, 0.7781], ["Ti", 0.1235, 0.8002, 0.7189], ["Ti", 0.6125, 0.005, 0.7279], ["Ti", 0.1594, 0.1793, 0.6681], ["O", 0.4993, 0.992, 0.9611], ["O", 0.3177, 0.1642, 0.6426], ["O", 0.6291, 0.7876, 0.6423], ["O", 0.0156, 0.0505, 0.96], ["O", 0.0234, 0.6962, 0.6876], ["O", 0.3047, 0.1586, 0.9601], ["O", 0.7979, 0.4705, 0.7385], ["O", 0.3875, 0.5212, 0.8542], ["Ti", 0.4952, 0.3283, 0.668], ["O", 0.835, 0.8741, 0.9139], ["Ti", 0.8388, 0.0294, 0.9368], ["O", 0.8676, 0.5882, 0.7935], ["O", 0.9425, 0.0423, 0.7259], ["O", 0.4298, 0.2111, 0.8609], ["Zn", 0.1022, 0.5884, 0.8682], ["O", 0.9092, 0.3554, 0.8038], ["Ti", 0.311, 0.0028, 0.6685], ["O", 0.0204, 0.0191, 0.6451], ["O", 0.1486, 0.2271, 0.8671], ["O", 0.8027, 0.1398, 0.9627], ["O", 0.2843, 0.8443, 0.6914], ["O", 0.2548, 0.925, 0.867], ["O", 0.4581, 0.5794, 0.7476], ["Ti", 0.7006, 0.0391, 0.8472], ["O", 0.0829, 0.406, 0.8746], ["Ti", 0.5855, 0.7129, 0.7704], ["Ti", 0.1621, 0.6821, 0.6659], ["Ti", 0.3548, 0.495, 0.9414], ["O", 0.9941, 0.1771, 0.9148], ["O", 0.0015, 0.1659, 0.7772], ["O", 0.5853, 0.9433, 0.6876], ["O", 0.669, 0.8775, 0.7426], ["Ti", 0.7288, 0.7167, 0.9367], ["O", 0.5758, 0.1718, 0.9066], ["O", 0.1028, 0.65, 0.909], ["Zn", 0.4623, 0.9346, 0.7847], ["Ti", 0.8882, 0.6375, 0.7568], ["O", 0.8184, 0.684, 0.6436], ["O", 0.738, 0.0596, 0.8089], ["O", 0.5269, 0.4847, 0.6416], ["Ti", 0.8053, 0.5929, 0.8756], ["O", 0.2586, 0.4916, 0.8017], ["O", 0.7283, 0.1612, 0.7543], ["O", 0.7931, 0.7869, 0.6922], ["O", 0.2937, 0.568, 0.9101], ["Ti", 0.8243, 0.3291, 0.7256], ["Zn", 0.3627, 0.4767, 0.7107], ["Ti", 0.6141, 0.2367, 0.8721], ["Ti", 0.3847, 0.8753, 0.867], ["O", 0.4975, 0.6418, 0.6869], ["O", 0.7883, 0.1626, 0.6443], ["O", 0.9834, 0.8258, 0.7346], ["O", 0.7176, 0.8456, 0.9612], ["O", 0.1416, 0.3101, 0.6429], ["O", 0.9738, 0.5065, 0.9604], ["O", 0.7058, 0.0262, 0.9155], ["Ti", 0.2594, 0.4195, 0.881], ["O", 0.6312, 0.2939, 0.6442], ["O", 0.9776, 0.3338, 0.7428], ["O", 0.211, 0.3527, 0.9614], ["O", 0.8478, 0.6775, 0.9625], ["O", 0.394, 0.8481, 0.9057], ["O", 0.3364, 0.3194, 0.6851], ["Ti", 0.0574, 0.2241, 0.7402], ["O", 0.2467, 0.3442, 0.7431], ["O", 0.5239, 0.5448, 0.9598], ["O", 0.6457, 0.3258, 0.8244], ["O", 0.7624, 0.7189, 0.8594], ["Ti", 0.987, 0.6495, 0.9413], ["O", 0.8562, 0.6474, 0.9119], ["Ti", 0.8254, 0.445, 0.8191], ["O", 0.9109, 0.3804, 0.6903], ["Ti", 0.3888, 0.6292, 0.8236], ["O", 0.4511, 0.9403, 0.7429], ["O", 0.7882, 0.2193, 0.864], ["O", 0.5779, 0.8435, 0.8589], ["Ti", 0.7036, 0.8136, 0.8811], ["O", 0.3373, 0.7081, 0.6435], ["O", 0.6687, 0.4219, 0.8798], ["Ti", 0.6602, 0.6324, 0.6681], ["Ti", 0.8284, 0.8601, 0.7286], ["O", 0.5992, 0.671, 0.9075], ["O", 0.5191, 0.5841, 0.8003], ["O", 0.1923, 0.5486, 0.6879], ["Ti", 0.4987, 0.782, 0.6667], ["O", 0.6258, 0.4783, 0.6887], ["O", 0.1582, 0.7848, 0.9575], ["O", 0.6638, 0.2863, 0.9609], ["O", 0.0764, 0.2474, 0.6934], ["Ti", 0.2716, 0.7136, 0.9283], ["Ti", 0.4131, 0.1933, 0.8171], ["Ti", 0.6391, 0.1408, 0.6646], ["O", 0.0771, 0.674, 0.7458], ["Ti", 0.2439, 0.0907, 0.8675], ["O", 0.4812, 0.0024, 0.6431], ["Ti", 0.9747, 0.2036, 0.8777], ["Ti", 0.6362, 0.1319, 0.9418], ["O", 0.8446, 0.0178, 0.8644], ["O", 0.6826, 0.1801, 0.7042], ["O", 0.179, 0.0686, 0.9061], ["O", 0.3317, 0.6485, 0.9606], ["O", 0.175, 0.8373, 0.6419], ["O", 0.4243, 0.0654, 0.7982], ["O", 0.4631, 0.1536, 0.6843]]}, "definitions": "The barrier for holes is the channel's valence edge less the insulator's, and that for electrons is the insulator's conduction edge less the channel's. By our own rule, the glass's valence edge passes over one filled level for every 20 anions, which in oxides usually puts it 0.2 to 0.7 eV under the highest, and with nitrogen can put it further. Its conduction edge passes over up to as many empty levels that are spread over fewer than ten atoms.", "run_times": ["r²SCAN and HSE06 on the channel's crystal (4 atoms): 11 s on 16 vCPUs (Intel Xeon).", "melt, quench and vibrations of the glass with PET-MAD, 6 runs (107 atoms): 1,972 to 2,102 s each on 4 vCPUs (AMD EPYC).", "r²SCAN relaxation of the glass in the DFT code, 6 runs (107 atoms): 187 to 1,146 s each on 16 vCPUs (AMD EPYC, Intel Xeon).", "levels of the glass in the DFT code, once with HSE06 and twice with dielectric-dependent PBE0, 6 runs (107 atoms): 438 to 674 s each on 16 vCPUs (AMD EPYC, Intel Xeon).", "melt and quench of the insulator on the channel with PET-MAD, 10 runs (290 atoms): 665 to 1,755 s each on 16 vCPUs (AMD EPYC, Intel Xeon).", "r²SCAN relaxation of the stack in the DFT code, 10 runs (380 atoms): 448 to 1,219 s each on 16 vCPUs (AMD EPYC, Intel Xeon)."]}